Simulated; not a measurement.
{"material": "R-3m Sb(0001) on Pm-3m CoGa(110)", "family": "joints between two conductors", "design": {"substrate": "CoGa", "film": "Sb", "fit": 1}, "method": "One abrupt interface between two stoichiometric slabs in vacuum, at 0 K, with the film strained to the substrate. Indices are on the axes of each space group's standard setting. Each crystal was relaxed beforehand in r²SCAN+rVV10 in VASP. The learned potential PET-MAD ranked its faces and endings, and with D3 chose the arrangement, and but for magnetic metals and some other magnets set the film's thinning and inner displacements and each slab's far face, which DFT holds as they are. r²SCAN+rVV10 in our DFT code (PAW, 480 eV, dipole correction) relaxed up to 6 Å on each side of the interface, and the same atoms of each slab alone, for up to three pairs of endings. The values are those of the pair with the highest work of separation less the cost of its two cuts, which is the potential's less what the bare slabs gain in DFT.", "check_against_measurements": {"summary": "The works were compared with published values for 30 pairs. The 6 pairs of solid elements, whose values rest on estimated surface energies, were 0.27 J/m² off (root mean square), but the 24 of a metal on a carbide, nitride or boride, mostly measured as liquid drops and then raised by 28% (the median by which the solid metals' calculated surface energies exceed their liquids' measured surface tensions), were 1.3 J/m² too high on average, and their differences hardly beat predicting none (1.15 against 1.26 J/m²). The work functions of 41 faces, nearly all of elements, were 0.31 eV off, and 0.11 eV too low on average. Works between other compounds, and the distance, are unchecked. About a fifth of the library was added after this comparison: most of its magnets, ordered alloys and semimetals, every crystal of over 24 atoms, and those with Pr, Nd or a noble gas.", "properties": {"work of separation": {"bar": "missed, with an error in a change of 1.18 J/m², against a bar of 0.45 and 1.44 for predicting no change", "least_change_taken_as_resolved": "1.45 J/m²"}, "contact potential": {"bar": "missed, with an error in a change of 0.41 eV, against a bar of 0.30 and 0.82 for predicting no change", "least_change_taken_as_resolved": "0.45 eV"}}}, "warnings": ["CoGa is taken to have no magnetic order, and so has no spin here, whether or not r²SCAN would give it a moment.", "Nothing tests how far the two crystals would react in time, or whether this interface could be grown. Other faces, endings or oxygen contents can give very different values."], "caution": "Some of these results are doubtful; see the notes after them.", "substrate": {"formula": "CoGa", "space_group": "Pm-3m", "lattice_lengths_A": [2.836, 2.836, 2.836], "face": "(110)", "cells_in_the_ending": 1, "outer_planes_before_relaxing": "CoGa, CoGa at 2.0 Å", "on_the_relaxed_bare_face": "each element's outermost atom lies at a depth of 0.0 Å for Ga and 0.3 Å for Co", "bare_work_function_eV": 5.0}, "film": {"formula": "Sb", "space_group": "R-3m", "lattice_lengths_A": [4.33, 4.33, 11.337], "face": "(0001)", "cells_in_the_ending": 1, "outer_planes_before_relaxing": "Sb, Sb at 1.5 Å", "note": "The lattice lengths are the unstrained crystal's, and the bare levels the strained film's.", "bare_work_function_eV": 4.22}, "fit": "8 cells of Sb(0001) on 11 of CoGa(110), with [1-210] along [2-21], in 125.1 Å² and 196 atoms; the film is strained by +1.4% and −5.0% in the plane and +2.6% along its normal", "values": {"work_of_separation_J_per_m2": 1.32, "shortest_distance_across_A": 2.44, "contact_potential_eV": -0.78}, "standard_errors": {}, "definitions": {"work_of_separation_J_per_m2": "The energy to part the interface into two relaxed slabs, with the film still strained.", "shortest_distance_across_A": "The shortest distance between an atom of the substrate and one of the film.", "contact_potential_eV": "The film's work function less the substrate's, on the bare faces that join."}, "search": ["the learned potential PET-MAD, with D3's dispersion, relaxed 32 placings, and has a work of separation of 1.39 J/m² for this one", "CoGa ends, before relaxing and in one cell of its face, in CoGa, CoGa at 2.0 Å", "Sb ends, before relaxing and in one cell of its face, in Sb, Sb at 1.5 Å"], "other_endings": [], "bonding": "shortest distance across 2.44 Å (Sb–Co, the film's atom first); contacts within 1.17 times their covalent radii and 0.7 Å of both atoms' shortest: Sb–Co 9.6 per nm² at 2.44–2.84 Å, Sb–Ga 4.8 per nm² at 2.93–3.03 Å", "structure": {"cell_A": [[2.836, 8.021, 0.0], [-14.179, 4.01, 0.0], [0.0, 0.0, 40.32]], "symbols": "Co Ga Co Ga Co Ga Co Ga Co Ga Co Ga Co Ga Co Ga Co Ga Co Ga Co Ga Co Ga Co Ga Co Ga Co Ga Co Ga Co Ga Co Ga Co Ga Co Ga Co Ga Co Ga Co Ga Co Ga Co Ga Co Ga Co Ga Co Ga Co Ga Co Ga Co Ga Co Ga Co Ga Co Ga Co Ga Co Ga Co Ga Co Ga Co Ga Co Ga Co Ga Co Ga Co Ga Co Ga Co Ga Co Ga Co Ga Co Ga Co Ga Co Ga Co Ga Co Ga Co Ga Co Ga Co Ga Co Ga Co Ga Co Ga Co Ga Co Ga Co Ga Co Ga Co Ga Co Ga Co Ga Co Ga Sb Sb Sb Sb Sb Sb Sb Sb Sb Sb Sb Sb Sb Sb Sb Sb Sb Sb Sb Sb Sb Sb Sb Sb Sb Sb Sb Sb Sb Sb Sb Sb Sb Sb Sb Sb Sb Sb Sb Sb Sb Sb Sb Sb Sb Sb Sb Sb Sb Sb Sb Sb Sb Sb Sb Sb Sb Sb Sb Sb Sb Sb Sb Sb", "substrate_atoms": 132, "positions_from_the_learned_potential_A": [[-11.34, 6.02, 7.52], [-9.93, 4.01, 7.23], [-11.34, 4.01, 9.44], [-9.93, 6.01, 9.41], [-11.34, 6.02, 11.42], [-9.93, 4.01, 11.4], [-11.34, 4.01, 13.4], [-9.92, 6.02, 13.4], [-11.34, 6.04, 15.37], [-9.94, 4.03, 15.41], [-11.39, 4.04, 17.37], [-9.94, 6.06, 17.48], [-11.34, 10.03, 7.52], [-9.93, 8.02, 7.23], [-11.34, 8.02, 9.44], [-9.93, 10.02, 9.41], [-11.34, 10.03, 11.42], [-9.93, 8.02, 11.4], [-11.34, 8.02, 13.4], [-9.93, 10.02, 13.4], [-11.34, 10.02, 15.39], [-9.93, 8.02, 15.4], [-11.34, 8.05, 17.43], [-9.88, 9.98, 17.45], [-8.51, 6.02, 7.52], [-7.09, 4.01, 7.23], [-8.51, 4.01, 9.44], [-7.09, 6.01, 9.41], [-8.51, 6.02, 11.42], [-7.09, 4.01, 11.4], [-8.5, 4.01, 13.4], [-7.09, 6.01, 13.41], [-8.5, 6.01, 15.37], [-7.08, 4.0, 15.41], [-8.54, 4.03, 17.36], [-7.07, 5.94, 17.44], [-8.51, 10.03, 7.52], [-7.09, 8.02, 7.23], [-8.51, 8.02, 9.44], [-7.09, 10.02, 9.41], [-8.51, 10.03, 11.42], [-7.09, 8.02, 11.4], [-8.5, 8.01, 13.4], [-7.09, 10.03, 13.4], [-8.5, 10.02, 15.35], [-7.06, 8.01, 15.4], [-8.45, 7.99, 17.31], [-7.1, 10.08, 17.4], [-5.67, 6.02, 7.52], [-4.26, 4.01, 7.23], [-5.67, 4.01, 9.44], [-4.25, 6.01, 9.41], [-5.67, 6.02, 11.42], [-4.25, 4.01, 11.4], [-5.67, 4.0, 13.4], [-4.25, 6.01, 13.4], [-5.66, 5.99, 15.39], [-4.23, 3.98, 15.42], [-5.64, 3.94, 17.39], [-4.24, 5.91, 17.44], [-5.67, 10.03, 7.52], [-4.26, 8.02, 7.23], [-5.67, 8.02, 9.44], [-4.25, 10.02, 9.41], [-5.67, 10.03, 11.42], [-4.25, 8.02, 11.4], [-5.67, 8.02, 13.4], [-7.09, 2.01, 13.41], [-5.68, 10.03, 15.37], [-4.28, 8.01, 15.41], [-5.68, 8.01, 17.46], [-7.12, 2.03, 17.45], [-2.84, 6.02, 7.52], [-1.42, 4.01, 7.23], [-2.84, 4.01, 9.44], [-1.42, 6.01, 9.41], [-2.84, 6.02, 11.42], [-1.42, 4.01, 11.4], [-2.84, 4.0, 13.4], [-1.42, 6.01, 13.41], [-2.84, 6.01, 15.36], [-1.42, 4.0, 15.4], [-2.76, 3.96, 17.39], [-1.44, 6.05, 17.43], [-5.67, 2.01, 7.52], [-1.42, 8.02, 7.23], [-2.84, 8.02, 9.44], [-4.25, 2.0, 9.41], [-5.67, 2.0, 11.42], [-1.42, 8.02, 11.4], [-2.84, 8.02, 13.4], [-4.25, 2.0, 13.41], [-5.67, 1.99, 15.38], [-1.41, 8.01, 15.42], [-2.9, 8.01, 17.35], [-4.24, 1.94, 17.47], [-0.0, 2.01, 7.52], [-12.76, 4.01, 7.23], [-11.34, 12.03, 9.44], [-12.76, 6.01, 9.41], [0.0, 2.0, 11.42], [-12.76, 4.01, 11.4], [-0.0, 0.0, 13.4], [-12.76, 6.02, 13.4], [0.0, 2.0, 15.36], [-12.75, 4.01, 15.4], [-11.26, 12.01, 17.38], [-12.77, 6.1, 17.42], [-0.0, 6.02, 7.52], [1.42, 4.01, 7.23], [-0.0, 4.01, 9.44], [1.42, 6.01, 9.41], [0.0, 6.02, 11.42], [1.42, 4.01, 11.4], [0.0, 4.01, 13.4], [1.42, 6.02, 13.41], [0.0, 6.02, 15.38], [1.41, 4.03, 15.42], [-0.06, 4.02, 17.37], [1.42, 6.01, 17.5], [-2.84, 2.01, 7.52], [1.42, 8.02, 7.23], [-0.0, 8.02, 9.44], [-1.42, 2.0, 9.41], [-2.84, 2.0, 11.42], [1.42, 8.02, 11.4], [0.0, 8.02, 13.41], [-1.42, 2.0, 13.4], [-2.82, 1.98, 15.39], [1.43, 8.01, 15.43], [0.0, 7.99, 17.46], [-1.38, 1.91, 17.46], [-6.34, 5.67, 33.09], [-4.46, 7.29, 31.55], [-4.03, 4.86, 29.17], [-2.15, 6.47, 27.63], [-4.51, 7.17, 25.31], [-4.07, 4.79, 23.71], [-5.73, 6.12, 21.26], [-3.87, 7.81, 19.64], [-3.51, 2.66, 33.09], [-1.63, 4.29, 31.55], [-1.19, 1.85, 29.17], [0.68, 3.46, 27.63], [-1.67, 4.17, 25.31], [-1.21, 1.74, 23.79], [-3.2, 2.37, 21.39], [-1.38, 3.98, 19.63], [-4.93, 9.68, 33.09], [-5.88, 3.28, 31.55], [-2.61, 8.87, 29.17], [-3.57, 2.46, 27.63], [-5.93, 3.16, 25.31], [-2.61, 8.81, 23.68], [-7.26, 2.14, 21.3], [-5.29, 3.65, 19.83], [-2.09, 6.67, 33.09], [-0.21, 8.3, 31.55], [0.23, 5.86, 29.17], [2.1, 7.47, 27.63], [-0.25, 8.18, 25.31], [0.2, 5.78, 23.72], [-1.91, 6.33, 21.37], [0.02, 7.87, 19.93], [0.75, 3.66, 33.09], [-11.55, 9.3, 31.55], [-11.12, 6.86, 29.17], [-9.24, 8.48, 27.63], [-11.6, 9.18, 25.31], [-11.18, 6.78, 23.77], [0.79, 2.66, 21.26], [-11.37, 8.14, 19.89], [-10.6, 4.67, 33.09], [-8.72, 6.29, 31.55], [-8.28, 3.86, 29.17], [-6.41, 5.47, 27.63], [-8.76, 6.17, 25.31], [-8.31, 3.82, 23.79], [-8.08, 10.61, 21.03], [-8.9, 4.11, 19.78], [2.16, 7.68, 33.09], [-12.97, 5.29, 31.55], [-9.7, 10.87, 29.17], [-10.66, 4.47, 27.63], [-13.02, 5.17, 25.31], [-9.74, 10.79, 23.79], [2.22, 6.69, 21.35], [-12.94, 4.17, 19.64], [-9.18, 8.68, 33.09], [-7.3, 10.3, 31.55], [-6.86, 7.87, 29.17], [-4.99, 9.48, 27.63], [-7.34, 10.18, 25.31], [-6.91, 7.8, 23.78], [-9.27, 6.66, 21.28], [-7.37, 8.13, 19.55]], "relaxed_positions_A": [[-11.34, 6.02, 7.52], [-9.93, 4.01, 7.23], [-11.34, 4.01, 9.44], [-9.93, 6.01, 9.41], [-11.34, 6.02, 11.42], [-9.93, 4.01, 11.4], [-11.35, 4.01, 13.41], [-9.92, 6.02, 13.41], [-11.35, 6.04, 15.39], [-9.95, 4.03, 15.42], [-11.4, 4.05, 17.39], [-9.94, 6.05, 17.49], [-11.34, 10.03, 7.52], [-9.93, 8.02, 7.23], [-11.34, 8.02, 9.44], [-9.93, 10.02, 9.41], [-11.34, 10.03, 11.42], [-9.93, 8.02, 11.4], [-11.35, 8.02, 13.41], [-9.93, 10.02, 13.41], [-11.34, 10.02, 15.41], [-9.93, 8.02, 15.43], [-11.36, 8.04, 17.45], [-9.88, 9.97, 17.47], [-8.51, 6.02, 7.52], [-7.09, 4.01, 7.23], [-8.51, 4.01, 9.44], [-7.09, 6.01, 9.41], [-8.51, 6.02, 11.42], [-7.09, 4.01, 11.4], [-8.51, 4.01, 13.41], [-7.09, 6.01, 13.41], [-8.5, 6.01, 15.39], [-7.09, 4.0, 15.43], [-8.56, 4.02, 17.37], [-7.08, 5.94, 17.46], [-8.51, 10.03, 7.52], [-7.09, 8.02, 7.23], [-8.51, 8.02, 9.44], [-7.09, 10.02, 9.41], [-8.51, 10.03, 11.42], [-7.09, 8.02, 11.4], [-8.51, 8.02, 13.41], [-7.09, 10.03, 13.4], [-8.51, 10.03, 15.37], [-7.06, 8.01, 15.42], [-8.45, 7.99, 17.32], [-7.11, 10.07, 17.41], [-5.67, 6.02, 7.52], [-4.26, 4.01, 7.23], [-5.67, 4.01, 9.44], [-4.25, 6.01, 9.41], [-5.67, 6.02, 11.42], [-4.25, 4.01, 11.4], [-5.67, 4.0, 13.42], [-4.26, 6.01, 13.41], [-5.66, 5.99, 15.41], [-4.24, 3.97, 15.44], [-5.63, 3.95, 17.42], [-4.24, 5.92, 17.46], [-5.67, 10.03, 7.52], [-4.26, 8.02, 7.23], [-5.67, 8.02, 9.44], [-4.25, 10.02, 9.41], [-5.67, 10.03, 11.42], [-4.25, 8.02, 11.4], [-5.67, 8.01, 13.42], [-7.09, 2.0, 13.41], [-5.68, 10.03, 15.38], [-4.28, 8.01, 15.44], [-5.69, 8.0, 17.47], [-7.13, 2.02, 17.45], [-2.84, 6.02, 7.52], [-1.42, 4.01, 7.23], [-2.84, 4.01, 9.44], [-1.42, 6.01, 9.41], [-2.84, 6.02, 11.42], [-1.42, 4.01, 11.4], [-2.84, 4.0, 13.42], [-1.42, 6.01, 13.41], [-2.85, 6.01, 15.39], [-1.42, 4.01, 15.42], [-2.77, 3.96, 17.42], [-1.45, 6.06, 17.44], [-5.67, 2.01, 7.52], [-1.42, 8.02, 7.23], [-2.84, 8.02, 9.44], [-4.25, 2.0, 9.41], [-5.67, 2.0, 11.42], [-1.42, 8.02, 11.4], [-2.84, 8.02, 13.42], [-4.25, 2.0, 13.42], [-5.67, 1.99, 15.4], [-1.42, 8.02, 15.44], [-2.9, 8.01, 17.39], [-4.25, 1.94, 17.49], [-0.0, 2.01, 7.52], [-12.76, 4.01, 7.23], [-11.34, 12.03, 9.44], [-12.76, 6.01, 9.41], [0.0, 2.0, 11.42], [-12.76, 4.01, 11.4], [-0.0, -0.0, 13.42], [-12.76, 6.02, 13.41], [-0.0, 2.01, 15.39], [-12.76, 4.02, 15.41], [-11.27, 12.0, 17.39], [-12.78, 6.1, 17.44], [-0.0, 6.02, 7.52], [1.42, 4.01, 7.23], [-0.0, 4.01, 9.44], [1.42, 6.01, 9.41], [0.0, 6.02, 11.42], [1.42, 4.01, 11.4], [-0.0, 4.01, 13.42], [1.42, 6.02, 13.42], [-0.01, 6.03, 15.4], [1.41, 4.03, 15.44], [-0.07, 4.03, 17.39], [1.42, 6.01, 17.51], [-2.84, 2.01, 7.52], [1.42, 8.02, 7.23], [-0.0, 8.02, 9.44], [-1.42, 2.0, 9.41], [-2.84, 2.0, 11.42], [1.42, 8.02, 11.4], [0.0, 8.02, 13.42], [-1.42, 2.0, 13.41], [-2.83, 1.98, 15.42], [1.42, 8.0, 15.45], [0.01, 7.99, 17.47], [-1.38, 1.92, 17.47], [-6.33, 5.72, 33.17], [-4.45, 7.35, 31.63], [-4.01, 4.91, 29.25], [-2.13, 6.52, 27.72], [-4.49, 7.23, 25.4], [-4.05, 4.84, 23.8], [-5.78, 6.16, 21.32], [-3.9, 7.82, 19.67], [-3.49, 2.71, 33.17], [-1.61, 4.34, 31.63], [-1.18, 1.9, 29.25], [0.7, 3.52, 27.72], [-1.66, 4.22, 25.4], [-1.19, 1.81, 23.85], [-3.23, 2.44, 21.38], [-1.34, 3.99, 19.65], [-4.91, 9.73, 33.17], [-5.86, 3.34, 31.63], [-2.59, 8.92, 29.25], [-3.55, 2.51, 27.72], [-5.91, 3.22, 25.4], [-2.6, 8.85, 23.78], [-7.28, 2.18, 21.33], [-5.3, 3.71, 19.85], [-2.07, 6.72, 33.17], [-0.19, 8.35, 31.63], [0.24, 5.91, 29.25], [2.12, 7.53, 27.72], [-0.24, 8.23, 25.4], [0.23, 5.84, 23.79], [-1.88, 6.4, 21.35], [0.07, 7.95, 19.93], [0.76, 3.72, 33.17], [-11.53, 9.35, 31.63], [-11.1, 6.92, 29.25], [-9.22, 8.53, 27.72], [-11.58, 9.23, 25.4], [-11.13, 6.83, 23.82], [0.8, 2.61, 21.23], [-11.37, 8.16, 19.91], [-10.58, 4.72, 33.17], [-8.7, 6.34, 31.63], [-8.26, 3.91, 29.25], [-6.39, 5.52, 27.72], [-8.74, 6.22, 25.4], [-8.29, 3.85, 23.85], [-7.99, 10.5, 21.15], [-8.95, 4.1, 19.78], [2.18, 7.73, 33.17], [-12.95, 5.34, 31.63], [-9.68, 10.93, 29.25], [-10.64, 4.52, 27.72], [-13.0, 5.22, 25.4], [-9.71, 10.85, 23.87], [2.23, 6.7, 21.34], [-12.86, 4.13, 19.63], [-9.16, 8.73, 33.17], [-7.28, 10.35, 31.63], [-6.85, 7.92, 29.25], [-4.97, 9.53, 27.72], [-7.33, 10.23, 25.4], [-6.88, 7.85, 23.84], [-9.28, 6.62, 21.28], [-7.39, 8.09, 19.56]], "largest_force_eV_per_A": 0.04}, "notes_on_the_results": {"warnings": ["Sb has few states at its Fermi level, which its faces, strain or doping can therefore move, and it's calculated without spin–orbit coupling.", "The joined cell has rearranged, moving an atom of Sb in Sb by 2.1 Å, and another search could end elsewhere."]}, "run_times": ["structure search with the learned potential PET-MAD and D3 (196 atoms): 192 s on 16 vCPUs (Intel Xeon).", "r²SCAN+rVV10 relaxation of a slab in our DFT code, 3 runs (64 to 196 atoms): 36 to 1,242 s each on 16 vCPUs (AMD EPYC).", "r²SCAN+rVV10 single point of a slab in our DFT code, 2 runs (132 to 196 atoms): 277 to 839 s each on 60 vCPUs (AMD EPYC, Intel Xeon).", "r²SCAN+rVV10 single point of a slab in our DFT code (64 atoms): 51 s on 16 vCPUs (AMD EPYC)."]}